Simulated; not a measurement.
{"formula": "AgBiW2O8", "space_group": "C2/m", "property": "electric field gradients and quadrupole couplings", "method": {"name": "r²SCAN", "program": "dft", "known_error": "In our tests on 74 crystals, 83 quadrupole couplings of various elements lay typically 10% from the measured ones, and within 25% four times in five, though small ones can be far off."}, "notes": ["The gradients are for atoms at rest. Vzz is the tensor's principal value of largest size. A coupling is the size of eQVzz/h, for the isotope's tabulated quadrupole moment Q (Stone, IAEA, INDC(NDS)-0833, 2021, and for Bi arXiv:2503.19488). A site's number counts its element's sites in the structure's order. The gradients are calculated with harder PAW data than usual, which can change the gradients at elements other than Bi by about a tenth.", "Spin–orbit coupling is left out, which can move the gradients at and beside Bi and W. In our tests it moved some heavy elements' by next to nothing, and Bi's in Bi₂Se₃ by over half.", "The remaining notes are on the crystal's structure and ground state.", "r²SCAN puts Cu's and Ag's filled d levels too high, so such a compound's gap is typically 0.8 to 1.5 eV too narrow, and can close.", "With spin–orbit coupling a gap in r²SCAN is usually too narrow, so it needn't be nearer the real one than the gap without."], "caution": "Some of these results are doubtful; see the notes after them.", "structure": {"cell": {"a": 10.181, "b": 11.058, "c": 7.271, "beta": 128.21}, "sites": [["Ag", "4i", 0.1973, 0, 0.5128], ["Bi", "4g", 0, 0.2147, 0], ["W", "4h", 0, 0.3412, 0.5], ["W", "4i", 0.2838, 0, 0.0199], ["O", "4i", 0.0596, 0, 0.8402], ["O", "4i", 0.4798, 0, 0.66], ["O", "8j", 0.0547, 0.2437, 0.3631], ["O", "8j", 0.1732, 0.3752, 0.0956], ["O", "8j", 0.2231, 0.3789, 0.7644]], "relaxed_in": "r²SCAN", "starting_structure": "a calculated one from the Materials Project"}, "values": {"sites": {"Ag": {"Vzz_1e21_V_per_m2": -10.7, "asymmetry": 0.17}, "Bi": {"Vzz_1e21_V_per_m2": 6.54, "asymmetry": 0.98, "isotope": "209Bi", "quadrupole_coupling_size_MHz": 66.7, "highest_NQR_line_MHz": 10.2}, "W1": {"Vzz_1e21_V_per_m2": 19.1, "asymmetry": 0.65}, "W2": {"Vzz_1e21_V_per_m2": 18.8, "asymmetry": 0.56}, "O1": {"Vzz_1e21_V_per_m2": 2.96, "asymmetry": 0.86, "isotope": "17O", "quadrupole_coupling_size_MHz": 1.83, "highest_NQR_line_MHz": 0.496}, "O2": {"Vzz_1e21_V_per_m2": -2.19, "asymmetry": 0.52, "isotope": "17O", "quadrupole_coupling_size_MHz": 1.36, "highest_NQR_line_MHz": 0.388}, "O3": {"Vzz_1e21_V_per_m2": 2.34, "asymmetry": 0.29, "isotope": "17O", "quadrupole_coupling_size_MHz": 1.45, "highest_NQR_line_MHz": 0.427}, "O4": {"Vzz_1e21_V_per_m2": -3.15, "asymmetry": 0.85, "isotope": "17O", "quadrupole_coupling_size_MHz": 1.95, "highest_NQR_line_MHz": 0.528}, "O5": {"Vzz_1e21_V_per_m2": -3.8, "asymmetry": 0.52, "isotope": "17O", "quadrupole_coupling_size_MHz": 2.35, "highest_NQR_line_MHz": 0.673}}}, "ground_state": {"method": "r²SCAN", "program": "dft", "energy_above_hull_meV_per_atom": 0, "magnetic_order": "none"}, "notes_on_the_results": {"notes": ["By Löwdin's projections, Bi's p orbital along the axis of Vzz holds 0.47 electrons, and the two across it 0.48 each on average. These counts move charge from anions to cations, so they compare only between sites with like neighbours, and to about 0.03 electron. In our tests an imbalance of under 0.2 electron followed the gradient poorly.", "Where the asymmetry is near 1, Vzz's sign and axis say little."]}, "run_times": {"this_property": ["r²SCAN single point with electric field gradients (24 atoms, 5×5×5 k-mesh, 800 eV cutoff): 29 s on 16 vCPUs (AMD EPYC).", "r²SCAN single point (24 atoms, 5×5×5 k-mesh): 13 s on 16 vCPUs (AMD EPYC).", "Together these used 11 vCPU-minutes."]}}